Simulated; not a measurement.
{"what": "The passage of one Li atom through monolayer 1H-NbS₂ with two S vacancies, one in each face and as close as they can be.", "series": ["Metals through monolayer 1H-NbS₂ with two S vacancies, one in each face and as close as they can be (the metal changes)", "Li through openings in monolayer 1H-NbS₂ (the opening changes)", "Li through sheets with two chalcogen vacancies, one in each face and as close as they can be (the sheet changes)"], "method": "Plane-wave PAW DFT in our DFT code, with a smooth cutoff about 330 eV, Gaussian smearing of 0.1 eV, a dipole correction and a search for lower electronic states at each minimum and top. Structures, and every value that names no other method, are from rev-vdW-DF2 on a shifted 2×2 k-mesh, at its own lattice constant. The values of r²SCAN+rVV10, RPBE are single points at those structures, and not their own minima or saddles. RPBE has no dispersion. In our tests r²SCAN+rVV10 made cells of this sheet magnetic with no guest, which is probably false and makes that method's values noisy. Each value under energies includes the change that rev-vdW-DF2 gave on a shifted 4×4 k-mesh. The periodic cell is neutral, with one guest, and the sheet free-standing, with no substrate, metal film or field. Energies are static, with no zero-point or thermal terms, and with collinear spin and no spin–orbit coupling.", "search": "The learned potential PET-MAD-S 1.6 proposed the structures: it dropped the atom on up to ten spots of each face (or of one, where they're alike) and put it at 16 random places in the sheet, all within 2.5 Å of the defect's middle, and relaxed 14 ways through, of which 3 had their minima relaxed in DFT. The minima and tops given here were then relaxed in rev-vdW-DF2, with every atom free and the cell fixed, the tops by a climbing elastic band. The atom was also dropped into the widest channel in rev-vdW-DF2 itself. The path is the lowest over all those hops, which may be joined through copies by symmetry. Hops that looked far lower than the highest weren't climbed. No path was tried on which the atom stays behind in place of one of the sheet's, so a lower route may exist.", "lab_check": "The barriers are unchecked, as we found no measured one for a metal's passage through a known opening. Against related measurements, mostly on supported sheets or bulk crystals, r²SCAN+rVV10 missed two of our marks. Taking a top under the free atom's energy plus 0.3 eV as passable, it gave 4 of 5 reported outcomes (3 of them inferred with DFT's help), but not the only one that was blocked, Au at bilayer silica. For K on graphene it gave a binding 46% (0.46 eV) stronger, and a height just over 7% lower, than those on graphite, against marks of 25% and 7%. It met our marks on 6 bond lengths in graphene's holes (1.2% off on average; 4 are EXAFS fits of N-doped carbon powders) and on adatoms' sites and magnetism (5 of 6 right, but not Co's site).", "known_errors": "The search can miss a lower path or minimum. A second one, with other random starts and twice the effort, moved 5 of 58 random cases' barriers by over 0.1 eV: one down by 0.4 eV (53%), and four up by 8 to 14%. Another learned potential led DFT to a barrier over 0.1 eV lower in 2 of 27 (by 4 to 5%), and to such a deeper minimum in 1 of 28 (by 7% of its binding). Cells about twice as large moved 10 barriers by 0.05 eV on average (1.5% of their mean, but 45% of the smallest), and their binding energies by up to 7%, though the cases that depend most on the k-mesh weren't among them. In 4 cases VASP, on the same structures, differed by up to 0.02 eV in the barrier (at most 8%) and up to 0.13 eV in the binding energy (29% of that one).", "definitions": "A minimum counts if the guest has pulled none of the sheet's atoms from its place and lies within 3.3 Å of the defect's axis, or else only where no other was found. A landing is the lowest such one that an atom dropped from that side relaxed into, which can lie within the sheet, or at which the proposed paths stopped at over 2.1 Å from the middle on that side, if the way from there has the same top. A barrier is the path's top over that landing, so it leaves out the energy to get away again afterwards. The binding energy is the free atom's and the empty sheet's, less that of the deepest minimum that counts, which needn't lie on the path. A height is over the sheet's middle plane, as that lies about the atom. The solid metal is bcc Li.", "empty_sheet": {"cell": "Nb16S30", "unstrained_lattice_constant_A": 3.332, "faces_are_alike": true, "widest_straight_channel_radius_to_the_nuclei_A": 1.89, "cell_moment_muB": {"rev-vdW-DF2": 0.0, "r²SCAN+rVV10": 1.86, "RPBE": 0.59}, "work_function_of_the_upper_face_eV": 6.1, "about": "This is the lowest form that was found from starts near the plain cut. One whose atoms have hopped to other sites could be lower.", "largest_move_as_the_opening_relaxed_A": 0.08}, "free_atom_moment_muB": {"rev-vdW-DF2": 1.0, "r²SCAN+rVV10": 1.0, "RPBE": 1.0}, "energies": {"barrier_from_above_eV": {"rev-vdW-DF2": 2.8, "r²SCAN+rVV10": 2.95, "RPBE": 2.58}, "binding_energy_eV": {"rev-vdW-DF2": 3.56, "r²SCAN+rVV10": 3.65, "RPBE": 3.29}, "top_over_the_free_atom_eV": {"rev-vdW-DF2": -0.76, "r²SCAN+rVV10": -0.7, "RPBE": -0.71}, "deepest_minimum_over_the_solid_metal_eV": {"rev-vdW-DF2": -2.0}, "top_over_the_solid_metal_eV": {"rev-vdW-DF2": 0.8}, "deepest_minimum_over_an_adatom_on_the_perfect_sheet_eV": {"rev-vdW-DF2": 0.2, "r²SCAN+rVV10": 0.01, "RPBE": 0.14}, "top_over_an_adatom_on_the_perfect_sheet_eV": {"rev-vdW-DF2": 2.99, "r²SCAN+rVV10": 2.96, "RPBE": 2.72}}, "agreement": {"barrier_from_above": "The 3 functionals span 0.37 eV (13% of rev-vdW-DF2's value), and agree on the sign.", "binding_energy": "The 3 functionals span 0.36 eV (10% of rev-vdW-DF2's value), and agree on the sign.", "top_over_the_free_atom": "The 3 functionals span 0.06 eV (8% of rev-vdW-DF2's value), and agree on the sign."}, "rates": {"about": "log₁₀ of the passages a second of an atom at the upper landing, by Arrhenius's law with an assumed, and not calculated, attempt frequency of 10¹³ per second. It leaves out getting away on the far side, and the atom's leaving by easier ways.", "at_100_C": {"rev-vdW-DF2": -24.8, "r²SCAN+rVV10": -26.8, "RPBE": -21.8, "spread_in_decades": 5.0}, "at_400_C": {"rev-vdW-DF2": -8.0, "r²SCAN+rVV10": -9.1, "RPBE": -6.3, "spread_in_decades": 2.8}}, "landing_from_above": {"height_A": 3.01, "nearest_neighbours_A": {"S": [2.39, 2.43, 2.43], "Nb": [3.04]}, "guest_hirshfeld_moment_muB": 0.0, "guest_bader_charge_e": 0.9, "largest_move_of_a_sheet_atom_A": 0.04, "cell_moment_muB": {"rev-vdW-DF2": 0.0, "r²SCAN+rVV10": 1.14, "RPBE": 0.0}, "work_function_of_the_upper_face_eV": 5.37}, "top_of_the_path": {"height_A": -0.71, "nearest_neighbours_A": {"S": [2.37], "Nb": [2.84, 3.05]}, "guest_hirshfeld_moment_muB": 0.0, "guest_bader_charge_e": 0.86, "sheet_bonds_opened": ["Nb–S from 2.54 to 4.63 Å", "Nb–S from 2.43 to 4.15 Å"], "sheet_bonds_made": ["Nb–S from 5.35 to 2.82 Å", "Nb–S from 4.16 to 2.42 Å"], "largest_move_of_a_sheet_atom_A": 2.56, "cell_moment_muB": {"rev-vdW-DF2": 0.0, "r²SCAN+rVV10": 0.52, "RPBE": 0.0}, "work_function_of_the_upper_face_eV": 5.88, "energy_of_bending_the_sheet_alone_eV": 2.16}, "lower_minimum_with_an_atom_of_the_sheet_out_of_its_place": {"under_the_deepest_that_counts_eV": 0.38, "height_A": 2.94, "from_the_axis_A": 3.82, "nearest_neighbours_A": {"S": [2.36, 2.37, 2.38]}, "sheet_bonds_opened": ["Nb–S from 2.54 to 5.34 Å", "Nb–S from 2.49 to 4.09 Å"], "sheet_bonds_made": ["Nb–S from 5.22 to 2.40 Å", "Nb–S from 4.09 to 2.39 Å"]}, "lower_minimum_away_from_the_opening": {"under_the_deepest_that_counts_eV": 0.05, "height_A": -3.0, "from_the_axis_A": 5.06, "nearest_neighbours_A": {"S": [2.39, 2.41, 2.42], "Nb": [3.03]}}, "path": {"about": "From above to below, in rev-vdW-DF2, without the finer mesh. Energies count from the landing from above, and the images' include the smearing's entropy.", "steps": [{"minimum_eV": 0.0, "height_A": 3.01, "nearest_neighbours_A": {"S": [2.39, 2.43, 2.43], "Nb": [3.04]}}, {"hop": "climbed", "top_eV": 2.83, "images_height_A": [3.01, 2.81, 2.93, 2.61, 2.36, 2.02, -0.71, -2.46, -2.65], "images_eV": [0.0, 0.51, 1.12, 0.06, 1.51, 2.38, 2.84, 1.39, 0.2], "images_cell_moment_muB": [0, 0, 0, 0, 0, 0, 0, 0, 0], "its_dips_relaxed": [{"minimum_eV": -0.05, "height_A": 2.61, "nearest_neighbours_A": {"S": [2.38, 2.43], "Nb": [3.08, 3.12]}}]}, {"minimum_eV": 0.19, "height_A": -2.65, "nearest_neighbours_A": {"S": [2.33, 2.44, 2.45]}}, {"hop": "not climbed, as it looked far lower than the highest"}, {"minimum_eV": -0.17, "height_A": -2.91, "nearest_neighbours_A": {"S": [2.35, 2.37, 2.4]}}, {"hop": "not climbed, as it looked far lower than the highest"}, {"minimum_eV": 0.0, "height_A": -3.01, "nearest_neighbours_A": {"S": [2.39, 2.43, 2.43], "Nb": [3.04]}}], "crosses_this_far_from_the_axis_A": 1.2, "higher_paths_tops_eV": [2.88, 2.88]}, "structures": {"about": "Cartesian positions in Å, from rev-vdW-DF2, of the guest and of 24 of the sheet's atoms about its way.", "cell": [[13.329, 0.0, 0.0], [-6.664, 11.543, 0.0], [0.0, 0.0, 17.0]], "empty": ["Nb -1.64 0.95 0.00", "S -1.66 2.81 1.55", "S -1.66 2.81 -1.55", "Nb 1.71 -4.84 0.00", "Nb 0.00 -1.89 0.00", "S 1.60 -2.84 1.55", "S 1.60 -2.84 -1.55", "Nb 1.64 0.94 0.00", "S 3.26 0.03 1.55", "S 3.26 0.03 -1.55", "Nb -0.01 3.82 0.00", "S 1.65 2.81 1.55", "S 1.65 2.81 -1.55", "Nb 3.32 -1.92 0.00", "Nb 5.05 0.94 0.00", "Nb -5.04 0.94 0.00", "S -3.26 0.03 1.55", "S -3.26 0.03 -1.55", "Nb -1.69 -4.84 0.00", "S 0.00 -5.75 1.55", "S 0.00 -5.75 -1.55", "Nb -3.31 -1.91 0.00", "S -1.61 -2.84 1.55", "S -1.61 -2.84 -1.55"], "landing_from_above": ["Li -3.35 -1.93 3.00", "Nb -1.62 0.96 0.00", "S -1.66 2.81 1.56", "S -1.67 2.81 -1.55", "Nb 1.71 -4.85 0.01", "Nb 0.03 -1.88 0.00", "S 1.60 -2.83 1.56", "S 1.61 -2.84 -1.55", "Nb 1.62 0.94 -0.01", "S 3.25 0.03 1.54", "S 3.27 0.03 -1.55", "Nb 0.00 3.82 0.00", "S 1.65 2.80 1.55", "S 1.66 2.82 -1.55", "Nb 3.32 -1.91 -0.01", "Nb 5.05 0.94 0.00", "Nb -5.04 0.95 0.00", "S -3.27 0.02 1.56", "S -3.26 0.05 -1.55", "Nb -1.70 -4.85 0.00", "S 0.00 -5.75 1.55", "S 0.00 -5.76 -1.55", "Nb -3.30 -1.90 -0.03", "S -1.62 -2.84 1.56", "S -1.59 -2.85 -1.54"], "top_of_the_path": ["Li -0.16 -1.16 -0.90", "Nb -1.75 1.22 0.15", "S -1.70 2.98 1.75", "S -1.75 2.98 -1.47", "Nb 1.53 -5.20 0.74", "Nb 0.89 -3.71 -1.57", "S 1.39 -2.77 0.57", "S 2.14 -2.25 -2.78", "Nb 1.67 1.24 -0.03", "S 3.14 -0.11 1.35", "S 3.25 0.32 -1.71", "Nb -0.07 3.97 0.09", "S 1.57 2.89 1.68", "S 1.60 3.03 -1.57", "Nb 3.41 -1.81 -0.54", "Nb 5.00 0.94 0.02", "Nb -4.99 0.98 0.11", "S -3.24 0.00 1.66", "S -3.12 0.00 -1.44", "Nb -1.80 -4.86 0.25", "S -0.27 -5.93 2.02", "S -0.05 -5.91 -1.19", "Nb -3.28 -1.97 0.11", "S -1.64 -2.82 1.60", "S -1.41 -3.04 -1.61"]}, "run_times": ["relaxation with rev-vdW-DF2 in our DFT code (3 atoms): 11 s on 8 vCPUs (AMD EPYC).", "starting structures, relaxed by the learned potential PET-MAD-S 1.6 (46 atoms): 42 s on 4 vCPUs (AMD EPYC).", "rev-vdW-DF2 relaxations in our DFT code, with searches for lower electronic states, 35 runs (46 to 47 atoms): 60 to 373 s each on 16 vCPUs (AMD EPYC, Intel Xeon).", "a search for resting places and paths, by the learned potential PET-MAD-S 1.6 (47 atoms): 885 s on 8 vCPUs (Intel Xeon).", "rev-vdW-DF2 climbing elastic band in our DFT code, with a search for lower electronic states at its top, 8 runs (47 atoms): 195 to 845 s each on 16 vCPUs (AMD EPYC, AMD EPYC 9755, Intel Xeon).", "single points in our DFT code, with searches for lower electronic states, by rev-vdW-DF2, r²SCAN+rVV10, RPBE, 4 runs (1 to 47 atoms): 37 to 1,640 s each on 16 vCPUs (AMD EPYC, Intel Xeon).", "single points in our DFT code, with searches for lower electronic states, by rev-vdW-DF2 (46 atoms): 87 s on 16 vCPUs (Intel Xeon).", "rev-vdW-DF2 relaxation of the solid metal in our DFT code (1 atoms): 13 s on 8 vCPUs (Intel Xeon)."]}